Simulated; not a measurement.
{"formula": "LaBiF6", "space_group": "Amm2", "property": "dielectric response", "method": {"name": "r²SCAN perturbation theory, at 0 K", "program": "dft", "known_error": "In our tests of r²SCAN on salts of Pb or Bi, without spin–orbit coupling, no electronic permittivity under 10 was compared with a measurement."}, "notes": ["r²SCAN can greatly overstate the polar distortion of a salt of Pb or Bi, and the frequencies and the static permittivity may then be well off.", "The indices and the reflectance, at normal incidence, hold well below the gap and above the vibrations, and the polarisability is by Clausius and Mossotti's relation. A single permittivity is a mean over directions, and the single index and the reflectance follow from the mean electronic permittivity. The principal indices are listed lowest first, and the birefringence is their spread.", "Tensors have x along a and y in the plane of a and b, and a Born tensor is that of the atom at its site's listed position, with a row for each direction of the field. An element's sites are numbered in the structure's order.", "The listed frequencies are harmonic, at Γ and transverse, with each degenerate set given once, and a negative one is imaginary. Stability away from Γ wasn't calculated.", "The remaining notes are on the crystal's structure and ground state.", "Without spin–orbit coupling, the gap in r²SCAN of a compound of Pb, Bi or Po can be far wider than the real one, as it is in PbTe and Bi₂Te₃.", "With spin–orbit coupling a gap in r²SCAN is usually too narrow, so it needn't be nearer the real one than the gap without."], "caution": "Some of these results are doubtful; see the notes after them.", "values": {"static_permittivity": null, "electronic_permittivity": 3.04, "ionic_permittivity": null, "refractive_index": 1.74, "principal_refractive_indices": [1.703, 1.751, 1.778], "birefringence": 0.075, "reflectance_below_the_gap": 0.074, "electronic_polarisability_Å3_per_formula_unit": 10.8, "static_permittivity_tensor": null, "electronic_permittivity_tensor": [[3.06, 0, 0], [0, 3.16, 0], [0, 0, 2.9]], "born_charges_e": [{"site": "La", "mean": 4.24, "tensor": [[4.61, 0, 0], [0, 4.39, 0], [0, 0, 3.71]]}, {"site": "Bi", "mean": 4.63, "tensor": [[4.43, 0, 0], [0, 5.21, 0], [0, 0, 4.27]]}, {"site": "F1", "mean": -1.41, "tensor": [[-0.74, 0, 0], [0, -1.54, 0], [0, 0, -1.94]]}, {"site": "F2", "mean": -1.53, "tensor": [[-0.49, 0, 0], [0, -1.45, 0], [0, 0, -2.65]]}, {"site": "F3", "mean": -1.44, "tensor": [[-2.07, 0, -0.04], [0, -1.4, 0], [-0.07, 0, -0.86]]}, {"site": "F4", "mean": -1.52, "tensor": [[-1.83, 0, 0.1], [0, -1.9, 0], [0.13, 0, -0.84]]}], "infrared_active_frequencies_cm-1": [-27, 53, 93, 125, 152, 168, 179, 194, 212, 224, 248, 266, 279, 287, 317, 327, 359, 366, 438], "permittivity_that_each_adds": null, "other_optical_frequencies_cm-1": [200, 320], "highest_polar_longitudinal_frequency_cm-1": 460}, "structure": {"cell": {"a": 7.31, "b": 3.891, "c": 7.818}, "sites": [["La", "2a", 0, 0, 0], ["Bi", "2b", 0.5, 0, 0.4684], ["F", "2a", 0, 0, 0.6919], ["F", "2b", 0.5, 0, 0.752], ["F", "4c", 0.1796, 0, 0.3885], ["F", "4c", 0.3282, 0, 0.0594]], "relaxed_in": "r²SCAN", "starting_structure": "a calculated one, made by putting other elements into a structure from the Materials Project or the Crystallography Open Database and relaxing it with the learned potential PET-OMat"}, "ground_state": {"method": "r²SCAN", "program": "dft", "energy_above_hull_meV_per_atom": 22, "magnetic_order": "none"}, "notes_on_the_results": {"notes": ["The static permittivity is too unsure to count as a result. A vibration at Γ is imaginary, at 27i cm⁻¹, so in r²SCAN the crystal would distort, unless zero-point motion or heat holds it. The ions' response holds only at a minimum. Moving the atoms along the vibration at 27i cm⁻¹ would lower the space group to Pm. From the electrons and the real vibrations alone, the static permittivity would be 33.6 along a, 19.3 along b and 12.4 along c, with a mean of 21.8. That leaves out a polar vibration that came out imaginary or at zero, so a real crystal's value may be far higher for a field along that vibration's dipole.", "The lowest optical vibration's kinetic energy is 53% Bi, 29% F and 17% La, and the highest one's 100% F.", "By site, the lowest vibration's kinetic energy is 53% Bi, 17% La and 16% F4."]}, "run_times": {"this_property": ["r²SCAN DFPT Γ-point phonons, permittivity and Born charges with their ground state (8 atoms, 108 k-points, further k-points of its own for the field's response): 18 s on 16 vCPUs (AMD EPYC)."]}}